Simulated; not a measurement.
{"compound": "Lu(diglyme)(hfac)3", "formula": "C21H17F18LuO9", "g_per_mol": 930.3, "ligands_with_charges_guessed_from_their_bond_lengths": {"diglyme": "COCCOCCOC, bound by 3 O in the start", "hfac": "FC(F)(F)C(=O)C=C([O-])C(F)(F)F, bound by 2 O in the start"}, "crystal": "This packing is hypothetical. The start is the measured structure of Tb(diglyme)(hfac)3 (at 163 K, William J. Evans et al., 2002, doi:10.1039/b104095m; COD 7010813), with its Tb replaced by Lu. A real crystal of the compound, if there is one, may pack or join in another way, which would probably make it less volatile. As it's used here, it's in Pna2_1 and is made of molecules, with 4 C21H17F18LuO9 in a primitive cell.", "method": "Plane-wave PAW DFT in VASP 6.6.1, at 520 eV, without spin–orbit coupling. rev-vdW-DF2 relaxed the crystal, with its cell and in its starting symmetry unless a mode at Γ proved clearly unstable, and the free molecule. r²SCAN-D4, r²SCAN+rVV10 and, in all but the dearest crystals, PBE0-D4 are single points on those structures. The compound is taken to stay this crystal and to evaporate whole: melting, other crystal forms, the loss of a ligand and decomposition weren't calculated, so a value doesn't show that it can be sublimed. Each molecule is in a cube that keeps it over 9 Å from its images, with a dipole correction. The crystal's k-mesh is 2×2×1 for its energies, in a primitive cell of 11.1×12.3×22.2 Å, and repeats over at least 10.5 Å for its relaxation. PBE0's exact exchange is cut off at 7 Å in both phases. No larger or smaller molecule was tried in the vapour. Its vibrations weren't calculated, so it has no vapour pressure, and the crystal's stability is untested.", "known_errors": ["In a check against measurements, rev-vdW-DF2 met our marks for enthalpies and temperatures, but missed our mark for changes between like compounds. They're mostly halides, carbonyls, cyclopentadienyls and β-diketonates, with no amide or alkoxide. Some vibrations, single points and gases' shapes were redone after its first scores.", "On 69 measured crystals the enthalpy's mean error was 13% in rev-vdW-DF2, 13% in r²SCAN-D4, 19% in r²SCAN+rVV10 and 11% in PBE0-D4, with biases of +8%, +3%, +17% and +3%. Part of that is the measurements', as two of one compound differ by 13% on average, in the 39 that have several. In rev-vdW-DF2 the change between 92 like pairs was off by 14 kJ/mol (81% of its mean size), with the right sign in 40 of the 53 changes of 10 kJ/mol or more.", "On 29, the kelvins at which a measured pressure is reached were off by 8%, 12%, 8% and 12%, in that order of methods, and the pressures by a mean 1.0, 1.6, 1.0 and 1.7 powers of ten. For the 16 metal-organics, hypothetical packings included, log10 of the calculated pressure over the measured one averaged +1.2, +1.9, +0.1 and +2.4, and 9 M(acac)3's entropies of sublimation were 12 to 20% too high, which r²SCAN+rVV10's high enthalpies offset.", "Hypothetical packings were off by 24% in 25 enthalpies and 15% in 6 temperatures, in rev-vdW-DF2. The worst temperature, ZrBr4's, was off by -44%.", "A second DFT program, our DFT code, repeated 44 early crystals' static energies on the same structures. It differed by a mean 1.5% in r²SCAN+rVV10, but was always lower in rev-vdW-DF2: by 4 to 7% for compounds with carbon, and by up to 18% for halides.", "In small crystals, 680 eV (six tested) or finer grids (five) moved the static energies by 0.6% at most. Another 3 Å on the least vacuum and the mesh's least repeat (eleven) moved them by up to 0.3%, or 2% in SbI3. A larger cell for the vibrations moved six crystals' entropies by up to 1.6%, and their lowest optical modes by up to 7%, but in 39 whose first cell had forces of over 0.04 eV/Å it moved the entropy by up to 6%, and in 17 of those a low mode by 10 to 58%. ", "For a random 30 early molecules of over 35 atoms, a longer search of the gas's shapes, from another seed, gained at most 0.6 kJ/mol (0.3% of the static energy). "], "spin": {"net_unpaired_electrons": "0", "about": "No other spin of the crystal's own molecule was calculated. The 4f shell of Lu is held in the core, and isn't counted."}, "sublimation": [{"change": "Lu(diglyme)(hfac)3, crystal → Lu(diglyme)(hfac)3, gas", "static_energy_kJ_per_mol": {"rev-vdW-DF2": 143.9, "r²SCAN-D4": 137.6, "r²SCAN+rVV10": 170.3, "PBE0-D4": 120.7, "range": "49.6 kJ/mol, 35% of their mean size"}, "enthalpy_at_298_K_kJ_per_mol_guessed_as_2RT_less": {"rev-vdW-DF2": 139.0, "r²SCAN-D4": 132.6, "r²SCAN+rVV10": 165.3, "PBE0-D4": 115.7, "range": "49.6 kJ/mol, 36% of their mean size"}}], "parts_of_the_first_static_energy_kJ_per_mol": {"parting_the_rigid_molecules_in_rev-vdW-DF2": 154.7, "their_relaxing_in_the_gas_in_rev-vdW-DF2": -10.8, "the_D4_term_of_r²SCAN-D4": 80.3, "the_D4_term_of_PBE0-D4": 122.8}, "in_rev-vdW-DF2": {"mean_bonds_Å": {"relaxed_crystal": {"Lu–O": 2.36}, "gas": {"Lu–O": 2.36}}, "crystal": {"density_g_per_cm3": 2.043, "short_contacts_between_molecules_Å": {"F···H": 2.43, "F···F": 2.71, "C···C": 3.46}, "space_group": "Pna2_1", "hall_symbol": "P 2c -2n", "cell_Å_and_degrees": [22.172, 11.069, 12.327, 90.0, 90.0, 90.0], "fractional_sites": "Lu 0.1264 0.0935 0.5001; F 0.1023 0.4179 0.1350; F 0.1600 0.4743 0.2711; F 0.0622 0.4555 0.2943; F 0.1208 0.8675 0.1650; F 0.2119 0.9414 0.1442; F 0.1379 0.0093 0.0429; F 0.9063 0.1965 0.4513; F 0.9569 0.2769 0.3168; F 0.9198 0.3925 0.4457; F 0.1630 0.4911 0.6503; F 0.0707 0.5610 0.6599; F 0.1030 0.4288 0.7804; F 0.2792 0.7821 0.4583; F 0.2416 0.7157 0.6122; F 0.2241 0.6172 0.4604; F 0.0086 0.6396 0.4350; F 0.0047 0.7594 0.2926; F 0.9593 0.8113 0.4441; O 0.1278 0.2612 0.3814; O 0.1468 0.0275 0.3281; O 0.0308 0.1649 0.4701; O 0.1208 0.2666 0.6000; O 0.1814 0.9185 0.5150; O 0.0616 0.9363 0.4522; O 0.0692 0.0314 0.6617; O 0.2306 0.1595 0.4798; O 0.1863 0.0818 0.6707; C 0.1236 0.1835 0.2009; C 0.0281 0.3622 0.5505; C 0.1201 0.7546 0.4525; C 0.1207 0.2740 0.2805; C 0.1393 0.0662 0.2325; C 0.0066 0.2668 0.4872; C 0.0841 0.3537 0.6025; C 0.1733 0.8094 0.4886; C 0.0676 0.8239 0.4397; C 0.1108 0.4058 0.2439; C 0.1523 0.9710 0.1448; C 0.9470 0.2848 0.4258; C 0.1050 0.4602 0.6733; C 0.2296 0.7298 0.5041; C 0.0097 0.7572 0.4033; C 0.0099 0.9777 0.6610; C 0.2622 0.1608 0.3774; C 0.1025 0.9952 0.7569; C 0.2717 0.1344 0.5680; C 0.1535 0.0830 0.7712; C 0.2387 0.1585 0.6720; H 0.1180 0.2058 0.1156; H 0.0015 0.4441 0.5584; H 0.1190 0.6579 0.4368; H 0.0133 0.8783 0.6577; H 0.9861 0.0044 0.7358; H 0.9865 0.0113 0.5889; H 0.2308 0.1925 0.3153; H 0.3005 0.2238 0.3830; H 0.2786 0.0694 0.3571; H 0.1195 0.9021 0.7452; H 0.0725 0.9969 0.8284; H 0.3113 0.1945 0.5615; H 0.2866 0.0393 0.5626; H 0.1833 0.0536 0.8379; H 0.1368 0.1752 0.7880; H 0.2244 0.2538 0.6779; H 0.2675 0.1351 0.7419"}, "gas": {"Lu(diglyme)(hfac)3": {"search": "The learned potential OrbMol-v2 relaxed 16 shaken starts, with any groups turned, and no other isomer tried. DFT relaxed the shape that it has in the crystal's start, and the potential's lowest. The second ended lower, by 0.8 kJ/mol.", "ligand_atoms_at_bonding_distance": "Lu has 9 O", "dipole_D": 8.02, "structure_Å": "Lu 0.581 0.296 0.048; F -1.443 -5.078 0.398; F 0.727 -4.786 0.580; F -0.288 -4.336 -1.317; F -3.797 0.258 1.993; F -2.683 -0.377 3.778; F -3.980 -1.806 2.724; F -2.574 -2.220 -2.656; F -1.427 -2.396 -4.522; F -2.297 -0.462 -3.949; F 3.973 -2.661 -1.944; F 3.206 -2.739 -4.000; F 4.151 -0.902 -3.248; F 0.582 2.090 4.558; F 1.550 3.801 3.576; F -0.524 3.969 4.285; F -3.712 3.960 0.798; F -3.797 2.240 -0.562; F -2.673 4.039 -1.138; O 0.350 -2.038 0.168; O -1.101 -0.186 1.472; O -0.666 -0.427 -1.687; O 2.114 -0.703 -1.328; O 0.734 1.805 1.787; O -1.092 1.834 -0.246; O 1.076 1.871 -1.884; O 2.056 -0.602 1.770; O 2.812 1.438 0.129; C -1.760 -2.458 1.199; C 0.815 -1.698 -3.077; C -1.312 3.039 1.804; C -0.601 -2.804 0.485; C -1.900 -1.149 1.666; C -0.425 -1.194 -2.665; C 1.990 -1.400 -2.374; C -0.092 2.600 2.325; C -1.702 2.629 0.522; C -0.410 -4.268 0.038; C -3.108 -0.777 2.544; C -1.685 -1.580 -3.464; C 3.330 -1.946 -2.905; C 0.367 3.129 3.697; C -2.990 3.219 -0.086; C 0.072 2.410 -2.771; C 1.489 -1.194 2.958; C 2.160 2.789 -1.699; C 3.222 0.178 2.094; C 3.303 2.027 -1.086; C 3.820 0.663 0.802; H -2.516 -3.206 1.419; H 0.865 -2.338 -3.953; H -1.932 3.728 2.369; H 0.513 2.536 -3.774; H -0.757 1.698 -2.798; H -0.295 3.379 -2.394; H 2.266 -1.781 3.475; H 1.099 -0.408 3.625; H 0.680 -1.857 2.641; H 1.834 3.622 -1.045; H 2.474 3.204 -2.674; H 3.951 -0.461 2.623; H 2.930 1.023 2.740; H 4.136 2.714 -0.850; H 3.660 1.233 -1.764; H 4.118 -0.183 0.157; H 4.697 1.300 1.011"}}}, "run_times": ["r²SCAN single point on a molecule, to choose its spin, in VASP (66 atoms): 211 s on 16 vCPUs (AMD EPYC).", "rev-vdW-DF2 relaxation of a crystal and its cell in VASP (264 atoms): 4,987 s on 32 vCPUs (Intel Xeon).", "single points on a crystal, up to r²SCAN+rVV10, in VASP (264 atoms): 3,141 s on 32 vCPUs (AMD EPYC).", "single points on a crystal, up to PBE0, in VASP (264 atoms): 21,819 s on 32 vCPUs (AMD EPYC).", "rev-vdW-DF2 single point on a molecule in its crystal's shape, in VASP (66 atoms): 362 s on 16 vCPUs (AMD EPYC).", "a search of a molecule's shapes, with the learned potential OrbMol-v2 (66 atoms): 115 s on 8 vCPUs (AMD EPYC).", "rev-vdW-DF2 relaxation of a molecule in VASP, 2 runs (66 atoms): 2,191 to 3,749 s each on 16 vCPUs (AMD EPYC).", "single points on a molecule, up to r²SCAN+rVV10, in VASP (66 atoms): 2,375 s on 16 vCPUs (Intel Xeon).", "single points on a molecule, up to PBE0, in VASP (66 atoms): 5,872 s on 16 vCPUs (Intel Xeon)."]}